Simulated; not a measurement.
{"formula": "HgCd7Te8", "space_group": "F-43m", "property": "large polarons", "method": {"name": "r²SCAN+rVV10, by Fröhlich's model and Feynman's solution of it, from the band masses, the Born charges and the vibrations at Γ, with the response to a field in r²SCAN", "program": "dft", "known_error": "In our tests on six simple semiconductors and halides, the electrons' coupling lay within 20% of the value that follows from measurements in five (listed by Devreese, arXiv:cond-mat/0004497) and was half of it in CuCl (whose measured phonon we took from memory), and holes, edges of d or f bands and compounds of Pb, Bi or Po weren't tested."}, "notes": ["Spin–orbit coupling is left out. Where the edge is made of the p, d or f levels of Hg or Te, it can change a mass severalfold, and the other values change with the mass.", "Masses are in electron masses, at the polar phonons' energy from each band edge, and α is the Fröhlich coupling. The model leaves out short-range forces, which can trap a carrier whatever its α.", "The remaining notes are on the crystal's structure and ground state.", "Without spin–orbit coupling, a narrow gap in r²SCAN+rVV10 of a compound of Sb, Te, Hg or Tl can be too wide as well as too narrow.", "With spin–orbit coupling a gap in r²SCAN+rVV10 is usually too narrow, so it needn't be nearer the real one than the gap without."], "caution": "Some of these results are doubtful; see the notes after them.", "values": {"electron_frohlich_coupling": null, "electron_polaron_binding_meV": null, "electron_polaron_mass_m_e": null, "hole_frohlich_coupling": null, "hole_polaron_binding_meV": null, "hole_polaron_mass_m_e": null, "mean_longitudinal_polar_phonon_meV": null}, "structure": {"cell": {"a": 13.037}, "sites": [["Hg", "4a", 0, 0, 0], ["Cd", "4b", 0.5, 0.5, 0.5], ["Cd", "24g", 0.0003, 0.25, 0.25], ["Te", "16e", 0.375, 0.375, 0.375], ["Te", "16e", 0.8747, 0.8747, 0.8747]], "relaxed_in": "r²SCAN+rVV10", "starting_structure": "an ordered model of a disordered alloy, made by putting other elements into a structure from the Materials Project or the Crystallography Open Database and relaxing it with the learned potential PET-OMat"}, "ground_state": {"method": "r²SCAN+rVV10", "program": "dft", "energy_above_hull_meV_per_atom": 2, "magnetic_order": "none"}, "notes_on_the_results": {"notes": ["A polar vibration is so soft that the coupling depends on small errors in the forces. The lowest polar one lies at 21 cm⁻¹, and its kinetic energy is 47% Hg, 33% Te and 20% Cd. Adding (2.5 meV)² to the square of each vibration's energy changes the coupling by more than our limit of 8%.", "ε∞ is 8.12 and ε₀ is 11.7, and 1/ε∞ − 1/ε₀, as a mean over directions, is 0.0376. The longitudinal polar modes that screen most lie between 17 and 20 meV. Of all this, only ε∞ counts as a value.", "Electrons: the conductivity mass is 0.074, and α uses ⟨√m⟩² = 0.074. Summed over the polar modes, α is 0.29, and with a mean phonon of 17 meV the length √(ħ/2mω) is 54.3 Å. The polaron is bound by 5.2 meV, and its mass is 0.078. None of these numbers for the electrons counts as a value, since they rest on that soft vibration.", "Holes: the conductivity mass is 0.59, and α uses ⟨√m⟩² = 0.51, over 3 bands. Summed over the polar modes, α is 0.77, and with a mean phonon of 17 meV the length √(ħ/2mω) is 20.7 Å. The polaron is bound by 13.6 meV, and its mass is 0.68. By direction and band, the masses run from about 0.064 to 2.2 or more, so one mass stands for them only roughly. None of these numbers for the holes counts as a value, since they rest on that soft vibration.", "With so narrow a calculated gap, ε∞ and a light band's mass can be far off, and the polarons' values with them.", "The remaining notes are on the crystal's structure and ground state.", "The ground state's band edges weren't searched for again with spin–orbit coupling, so its gap with that may be too wide."]}, "run_times": {"this_property": ["r²SCAN+rVV10 finite-difference Γ-point phonons with their ground state (16 atoms, 4×4×4 k-mesh): 2.3 min on 16 vCPUs (AMD EPYC).", "r²SCAN DFPT permittivity and Born charges with their ground state (16 atoms, 4×4×4 k-mesh, 4×4×4 k-mesh for the density and further k-points of its own for the field's response): 86 s on 16 vCPUs (AMD EPYC).", "r²SCAN+rVV10 single point with band energies (16 atoms, 4×4×4 k-mesh, bands at 49 k-points): 34 s on 16 vCPUs (AMD EPYC).", "Together these used 68 vCPU-minutes."]}}